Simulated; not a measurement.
{"formula": "Sr3Ti2O5F4", "space_group": "I4/mmm", "property": "refractive index and optical absorption", "method": {"name": "r²SCAN by independent particles, moved to HSE06's gap, without excitons, local fields, phonons or spin–orbit coupling", "program": "dft", "known_error": "In our tests on 54 crystals with direct gaps over 1.2 eV, it missed the refractive index measured below the gap by 3% on average, while Abbe numbers were about a quarter too high, and absorption near the edge was often only half the measured."}, "notes": ["The onsets share the error of HSE06's gap. In our tests on 25 oxides of early transition metals to which it gave 2 to 4 eV, HSE06 missed the measured gap, mostly an edge of absorption, by 0.4 eV on average, and was usually too wide.", "The remaining notes are on the crystal's structure and ground state.", "The gap in r²SCAN is typically 20 to 30% too narrow, by our tests."], "caution": "Some of these results are doubtful; see the notes after them.", "structure": {"cell": {"a": 3.889, "c": 23.201}, "sites": [["Sr", "2a", 0, 0, 0], ["Sr", "4e", 0, 0, 0.186], ["Ti", "4e", 0, 0, 0.4174], ["O", "2b", 0, 0, 0.5], ["O", "8g", 0, 0.5, 0.0846], ["F", "4d", 0, 0.5, 0.25], ["F", "4e", 0, 0, 0.3329]], "relaxed_in": "r²SCAN", "starting_structure": "a calculated one from the Open Quantum Materials Database"}, "values": {"refractive_index_at_long_wavelengths": 1.97, "electronic_permittivity": 3.88, "refractive_index_at_589_nm": 2.03, "refractive_index_at_589_nm_by_polarisation": {"across c": 2.09, "along c": 1.9}, "birefringence_at_long_wavelengths": 0.155, "birefringence_at_589_nm": 0.189, "abbe_number": 21, "onset_of_direct_absorption_at_1_per_μm_eV": 3.79, "onset_above_band_gap_eV": 0.7, "onset_of_direct_absorption_at_10_per_μm_eV": 4.66, "direct_absorption_at_589_nm_per_μm": 0, "efficiency_of_an_ideal_solar_cell_0.5_μm_thick_by_direct_absorption_percent": 0.2}, "ground_state": {"method": "r²SCAN", "program": "dft", "energy_above_hull_meV_per_atom": 53, "magnetic_order": "none"}, "notes_on_the_results": {"notes": ["Every transition is moved up by 1.08 eV, which makes the least direct gap 3.79 eV, as in HSE06. The band gap in HSE06 is 3.09 eV, and without phonons nothing is absorbed between the two.", "The transition across r²SCAN's least direct gap, at Γ, is allowed: its Kane energy 2|p|²/m is 2.5 eV, as a mean over polarisations (3.8 across c and 0.00 along c). That is summed over the 2 transitions within about 0.03 eV of the lowest.", "Some polarisation reaches 1 per μm at 3.79 eV, and at 4.42 eV all of them do, a spread of 0.63 eV. By axis, it is first reached at 3.79 eV across c and 4.42 eV along c.", "Up to 11 eV, the mean ε₂, smoothed, has peaks of 4.5 at 5.1 eV, 2.4 at 7.2 eV, 2.3 at 8.1 eV and 4.0 at 9.9 eV.", "Sunlight (AM1.5G) offers 1.4 mA/cm² above the band gap of 3.09 eV, of which a film 500 nm thick on a mirror, with no reflection at its front, absorbs 0.1. With only the radiative loss of a perfect absorber with that gap, a film's efficiency would be 0.2%. That counts only direct absorption. With so indirect a gap a real film also absorbs with a phonon's help, as silicon does, and could be far more efficient."]}, "run_times": {"this_property": ["HSE06 single point with band energies (14 atoms, 49 k-points, bands at 2 k-points): 34 s on 16 vCPUs (Intel Xeon).", "r²SCAN single point with independent-particle optics, 2 runs (14 atoms, 100 k-points): 6 s (1 k-point for the optics, 47 empty bands) and 75 s (65 empty bands) on 4 vCPUs (AMD EPYC).", "Together these used 14 vCPU-minutes."]}}